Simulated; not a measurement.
{"formula": "Ca2GeP2", "space_group": "Cmc2_1", "property": "piezoelectric response", "method": {"name": "r²SCAN, from the Berry phases and stresses of strained cells, the Born charges and the vibrations at Γ, at 0 K", "program": "dft", "known_error": "In our tests of r²SCAN on three crystals like wurtzite, d₃₃ was 2 to 20% from the measured one, and a soft crystal's coefficients, or those whose electrons' and atoms' parts largely cancel, can be much further off."}, "notes": ["The coefficients are the independent ones of one domain, in Voigt's notation, with x along a and y in the plane of a and b. e is for a held strain, and d for a free crystal. Both change sign in the inverted crystal."], "caution": "The crystal's structure or ground state is in some doubt; see the notes after the results.", "values": {"largest_longitudinal_e_C_per_m2": null, "largest_longitudinal_d_pC_per_N": null, "largest_shear_d_pC_per_N": null, "size_of_hydrostatic_d_pC_per_N": null, "largest_longitudinal_g_mV_m_per_N": null, "largest_thickness_coupling_k2_percent": null, "largest_shear_thickness_coupling_k2_percent": null, "largest_clamped_film_e31f_C_per_m2": null, "largest_harvesting_figure_GPa": null, "e_C_per_m2": null, "d_pC_per_N": null}, "structure": {"cell": {"a": 3.809, "b": 19.024, "c": 6.204}, "sites": [["Ca", "4a", 0, 0.0357, 0], ["Ca", "4a", 0, 0.1952, 0.2978], ["Ge", "4a", 0, 0.3883, 0.1929], ["P", "4a", 0, 0.1872, 0.7817], ["P", "4a", 0, 0.4192, 0.8246]], "relaxed_in": "r²SCAN", "starting_structure": "a calculated one from the Alexandria database"}, "ground_state": {"method": "r²SCAN", "program": "dft", "energy_above_hull_meV_per_atom": 89, "magnetic_order": "none"}, "notes_on_the_results": {"notes": ["No reliable coefficients were found. With the atoms free, the lowest eigenvalue of the elastic constants, which counts a shear's constant twice, is −42.2 GPa, and still −31.6 GPa with the vibrations and strains stiffened by their likely error, so in this method the structure is mechanically unstable. The lowest eigenvalue belongs to the strain ε₆, with x along a and y in the plane of a and b. What the strained cells gave in r²SCAN follows. Those numbers are for a cell that is held in this shape, and don't count as results. Elastic constants, with the atoms free and no field: C₁₁ = 117, C₁₂ = 38.1, C₁₃ = 22.1, C₂₂ = 101, C₂₃ = 30.7, C₃₃ = 99.8, C₄₄ = 31.0, C₅₅ = 32.9 and C₆₆ = −21.1 GPa. Piezoelectric stress coefficients, with x along a and y in the plane of a and b: e₁₅ = −0.21, e₂₄ = −0.19, e₃₁ = −0.39, e₃₂ = 0.29 and e₃₃ = 0.49 C/m².", "The remaining notes are on the crystal's structure and ground state.", "Another structure of this formula, one built by analogy with a form of Ba₂GeP₂, in space group P2_1/c, lies 30 meV per atom below the crystal.", "In r²SCAN, a gap as narrow as this crystal's is often half the real one, or less."]}, "run_times": {"this_property": ["r²SCAN DFPT Γ-point phonons, permittivity and Born charges with their ground state (10 atoms, 135 k-points, 336-point k-mesh for the density and further k-points of its own for the field's response): 2.8 min on 16 vCPUs (Intel Xeon).", "r²SCAN single point with Berry-phase polarisation, 7 runs (10 atoms, 1,152 k-points): 23 to 72 s each on 16 vCPUs (Intel Xeon), summing to 5.7 min.", "Together these used 2.3 vCPU-hours."]}}